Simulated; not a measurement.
{"formula": "Cu5MnF12", "space_group": "C2/m", "property": "electronic permittivity and Born charges", "method": {"name": "HSE06 perturbation theory, with the ions held, on the structure from r²SCAN+U (U = 1.7 eV on Mn)", "program": "dft", "known_error": "In our tests of HSE06 on 15 magnetic insulators, beside four in which it gave no value or didn't finish, the electronic permittivity was typically 6% from the measured one, and no crystal's mean error was much over 10%, except in two compounds of Eu, whose values were 20 and 51% too high."}, "notes": ["The remaining notes are on the crystal's structure and ground state.", "r²SCAN+U can choose the wrong magnetic order, or give one to a crystal that really has none."], "caution": "The crystal's structure or ground state is in some doubt; see the notes after the results.", "values": {"electronic_permittivity": null, "refractive_index": null, "principal_refractive_indices": null, "birefringence": null, "reflectance_below_the_gap": null, "electronic_polarisability_Å3_per_formula_unit": null, "electronic_permittivity_tensor": null, "born_charges_e": null}, "structure": {"cell": {"a": 6.555, "b": 6.452, "c": 9.903, "beta": 95.07}, "sites": [["Cu", "2a", 0, 0, 0], ["Cu", "4i", 0.0104, 0, 0.67], ["Cu", "4i", 0.4965, 0, 0.1636], ["Mn", "2d", 0, 0.5, 0.5], ["F", "4g", 0, 0.2938, 0], ["F", "4i", 0.1926, 0, 0.4816], ["F", "4i", 0.2077, 0, 0.1516], ["F", "4i", 0.2135, 0, 0.8235], ["F", "8j", 0.0037, 0.2958, 0.6691]], "relaxed_in": "r²SCAN+U (U = 1.7 eV on Mn)", "starting_structure": "a guess, made by putting other elements into another crystal's structure, and relaxing or resizing it with learned potentials"}, "ground_state": {"method": "r²SCAN+U", "program": "dft", "energy_above_hull_meV_per_atom": 13, "magnetic_order": "antiferromagnetic"}, "notes_on_the_results": {"notes": ["No permittivity is given. In HSE06 the crystal doesn't keep its magnetic order.", "The remaining notes are on the crystal's structure and ground state.", "In its magnetic order, a distortion shifts atoms by up to 0.01 Å, which is averaged out in the structure that is given.", "The crystal has moments on Cu, which has no U, and in our tests on such compounds so narrow a gap in r²SCAN+U was typically a seventh of HSE06's."]}, "run_times": {"this_property": ["HSE06 single point (36 atoms, 25 k-points, spin-polarised): 22 min on 16 vCPUs (Intel Xeon)."]}}